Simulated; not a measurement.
{"material": "amorphous SiO₂/largely crystalline HfO₂ with an oxide layer of 50% Mo and 50% Ta", "family": "dipole layers between amorphous silica and largely crystalline hafnia", "design": {"dopant": "Mo", "codopant": "Ta", "share": 50}, "added_cations_1e14_per_cm2": {"Mo": 3.63, "Ta": 3.63}, "method": "Learned potentials made this structure. NEP89 quenched the two films, and PET-MAD relaxed them, and then, with every mass set to 25 u, melted the middle of the stack at 5000 K, held it at 3200 K for 4.5 ps, cooled it to 1400 K in 9 ps and then to 100 K, and relaxed it. r²SCAN at 500 eV (PAW, Γ point, dipole correction) then relaxed it for up to 12 steps, towards 0.12 eV/Å. Atoms tagged 0 stayed where the potentials put them, and those tagged 2 moved as one body. The undoped stacks' and crystalline oxides' values were calculated beforehand in the DFT code, with the same PAW files. A threshold shift is the vacuum step of a blank, which is the same stack with a layer of HfO₂, less this stack's.", "check_against_measurements": "This method missed its check: for six elements, differences between mean shifts were 0.32 V off, where 0.25 was allowed and predicting no change gives 0.44. That supports a large change's direction, and not its size. The other quantities are unchecked. No measured shift was compared for Mo.", "limits": "There is no silicon channel, gate metal or fixed charge, and the layer was put at the interface by hand. The potentials have no explicit long-range electrostatics. PET-MAD's energies favour large dipoles more than r²SCAN's do, so it probably exaggerates differences between layers. The slab's free faces can set its gap. The melt's height is fixed by an assumed volume for each oxide, which the added thickness mostly repeats.", "note": "This is one small glass. Its step scatters from glass to glass by 0.6 to 1.2 V, depending on the layer, so only the mean of many is a prediction. A state's shares are as the DFT code divides it among the atoms, and another division would give other shares.", "zero_of_the_shifts": "The blank only adds HfO₂ to HfO₂, which should shift nothing, yet its vacuum step lies 0.26 ± 0.05 V from that of the stack with no layer, for an unknown cause. So the zero of these shifts is unsure by about that much, and those from the blank were mostly more negative than the measured ones.", "threshold_shift_of_all_cells_V": {"mean": -0.344, "standard_error": 0.074, "cells": 125, "mean_from_the_stack_with_no_layer": -0.078}, "r2SCAN": {"vacuum_step_hafnia_less_silica_eV": 0.853, "slab_gap_eV": 0.919, "highest_filled_state_shares": {"O": 0.95, "Si": 0.0, "Hf": 0.05, "Ta": 0.0, "Mo": 0.0}, "lowest_empty_state_shares": {"O": 0.42, "Si": 0.57, "Hf": 0.0, "Ta": 0.0, "Mo": 0.0}, "threshold_shift_V": -2.852, "largest_force_left_eV_per_angstrom": 0.132, "dopants": {"Mo": {"effective_coordination_number": 4.13, "oxygen_bond_angstrom": 1.799, "share_of_its_oxygens_on_Si": 0.17, "share_of_its_oxygens_on_Hf": 0.67}, "Ta": {"effective_coordination_number": 4.7, "oxygen_bond_angstrom": 1.908, "share_of_its_oxygens_on_Si": 0.35, "share_of_its_oxygens_on_Hf": 0.35}}, "Si_O_Si_bridges": 43, "oxygens_on_one_Si": 9, "O_O_bonds": 0}, "HSE06_on_that_structure": {"vacuum_step_hafnia_less_silica_eV": 0.833, "slab_gap_eV": 1.938}, "structure_from_the_learned_potentials": {"cell_angstrom": [10.5, 10.5, 30.0], "elements": "O O O O Si O O Si O O O Si O O Si O O Si O O O O O O O O O O Si O Si O Si O O Si O Si O O O O Si O Si O O Si O O Si Si Si O O Si O O O O O Si Si O Si Si O Si Si Si O O O O O O O O O O O Hf Hf O Hf Hf O O O O O O O O O O O O O Hf O Hf O Hf O O O Hf O O O O Hf O O O O O Hf O Hf O Hf Hf Hf Hf Hf Hf Hf Hf O O O Hf Hf O O Hf O O O Hf O Hf O Ta O O O O O O O O O Ta O Mo Mo O O O Ta Ta O O O O O Mo Mo O O O", "tags": "101111010100111100110011010010011000100010010101010101110000000101001001112111112221212111222121222222121211122211112212112111112122122222221112111111111111111111111111111111", "positions_angstrom": [[1.193, 1.114, 10.193], [8.316, 8.392, 5.296], [5.186, 4.179, 11.44], [1.986, 1.008, 12.883], [1.628, 1.993, 11.69], [0.507, 5.876, 11.713], [6.318, 6.711, 5.117], [4.427, 2.732, 11.228], [1.421, 1.264, 5.371], [8.771, 9.981, 11.518], [6.534, 1.057, 5.796], [5.37, 5.598, 5.809], [9.782, 0.796, 13.471], [4.287, 5.075, 9.379], [9.538, 9.776, 12.931], [8.859, 4.328, 12.364], [9.181, 1.003, 5.437], [1.27, 0.757, 8.668], [7.889, 1.909, 11.66], [8.541, 6.234, 14.864], [0.269, 9.429, 5.572], [5.67, 9.144, 5.604], [7.982, 7.205, 12.078], [3.306, 7.482, 8.893], [2.613, 5.385, 7.412], [6.599, 6.127, 10.206], [7.86, 4.992, 7.973], [8.038, 2.604, 7.154], [5.153, 5.589, 10.651], [3.978, 0.631, 5.572], [2.709, 4.539, 6.028], [9.124, 6.276, 9.802], [3.523, 8.052, 10.41], [3.137, 3.019, 6.325], [5.168, 0.045, 7.869], [8.206, 8.943, 8.196], [0.091, 8.573, 12.613], [0.126, 0.5, 5.954], [1.202, 4.577, 5.435], [2.591, 0.856, 7.741], [2.808, 2.974, 11.204], [9.595, 8.329, 7.617], [6.825, 8.054, 5.878], [4.437, 6.951, 11.222], [2.78, 1.459, 6.24], [6.617, 0.154, 10.034], [8.992, 4.563, 5.634], [7.887, 7.06, 10.456], [10.44, 6.802, 5.643], [6.41, 10.427, 15.326], [10.389, 5.257, 6.116], [1.132, 7.337, 12.294], [3.793, 6.082, 8.252], [7.971, 8.504, 9.725], [9.876, 3.95, 9.936], [7.437, 0.404, 11.408], [3.939, 5.173, 5.14], [8.042, 10.459, 7.63], [7.034, 8.044, 7.507], [0.086, 0.824, 7.567], [4.993, 6.322, 7.209], [9.786, 8.22, 6.002], [7.77, 4.099, 6.623], [4.154, 9.562, 10.183], [9.235, 4.966, 8.842], [5.1, 0.245, 9.496], [6.305, 4.276, 5.965], [5.329, 0.082, 6.246], [10.19, 4.467, 11.483], [7.97, 1.132, 6.518], [10.423, 5.112, 7.751], [2.092, 8.037, 11.154], [7.602, 3.989, 16.651], [9.964, 3.623, 21.186], [5.774, 7.072, 24.829], [4.679, 10.225, 17.555], [4.678, 3.618, 21.217], [6.598, 3.965, 19.483], [4.835, 0.036, 21.248], [1.873, 0.132, 20.58], [8.536, 1.82, 23.067], [1.816, 8.817, 24.455], [4.402, 0.069, 23.356], [1.259, 2.091, 15.408], [9.65, 3.57, 23.356], [5.699, 5.446, 20.752], [5.814, 5.315, 22.873], [1.711, 5.194, 19.02], [0.735, 5.794, 15.694], [4.606, 7.032, 21.344], [8.215, 7.066, 24.881], [2.964, 0.068, 24.88], [3.287, 5.319, 23.068], [4.231, 1.796, 19.311], [0.523, 7.07, 24.827], [2.0, 3.51, 20.978], [5.774, 3.568, 24.831], [0.566, 8.816, 22.87], [2.964, 3.568, 24.883], [1.815, 5.318, 24.455], [8.215, 0.068, 24.879], [7.068, 8.817, 24.456], [7.471, 0.932, 17.833], [1.816, 1.816, 24.455], [9.893, 6.957, 21.184], [0.564, 5.319, 22.869], [9.861, 0.092, 21.229], [0.584, 8.816, 20.601], [0.004, 3.45, 17.288], [3.287, 1.82, 23.067], [8.538, 8.818, 23.066], [8.535, 5.319, 23.065], [8.562, 0.276, 19.475], [7.461, 1.363, 20.622], [1.832, 7.11, 20.751], [9.19, 6.013, 17.978], [8.215, 3.57, 24.883], [5.814, 1.81, 22.873], [2.799, 7.069, 18.991], [0.564, 1.809, 22.871], [3.172, 3.639, 19.412], [6.948, 6.977, 20.279], [7.067, 1.816, 24.457], [5.59, 8.705, 20.694], [3.022, 0.003, 18.762], [0.576, 5.31, 20.772], [0.715, 1.845, 20.697], [9.53, 4.899, 16.336], [4.401, 3.569, 23.359], [5.621, 1.826, 20.752], [2.964, 7.068, 24.881], [5.815, 8.816, 22.873], [1.867, 2.102, 18.75], [9.652, 0.069, 23.354], [7.067, 5.318, 24.457], [3.287, 8.818, 23.066], [0.524, 3.57, 24.825], [4.402, 7.07, 23.356], [5.774, 0.069, 24.829], [0.523, 0.068, 24.827], [2.16, 0.417, 16.913], [8.091, 7.497, 18.629], [4.094, 8.64, 19.407], [9.652, 7.069, 23.354], [0.399, 3.021, 12.051], [5.843, 1.076, 13.952], [8.547, 9.094, 14.08], [4.624, 1.761, 9.9], [6.86, 9.391, 19.283], [2.715, 7.253, 16.871], [4.738, 3.802, 17.262], [7.175, 2.36, 14.18], [4.235, 5.466, 19.352], [6.119, 7.47, 14.284], [1.664, 8.823, 18.835], [8.898, 2.598, 13.333], [7.481, 8.436, 16.977], [0.599, 1.752, 17.177], [7.749, 7.454, 13.909], [4.127, 1.122, 14.864], [10.072, 1.496, 19.048], [1.874, 6.978, 13.661], [6.469, 10.037, 17.181], [2.355, 0.603, 14.873], [9.516, 3.488, 14.78], [6.33, 6.2, 17.742], [0.191, 8.316, 16.086], [4.84, 1.932, 12.527], [2.214, 9.282, 14.766], [1.517, 7.436, 15.544], [6.281, 4.456, 17.732], [9.453, 8.864, 19.3], [6.462, 10.367, 12.627], [9.905, 0.656, 16.698]]}, "structure_after_r2SCAN": {"cell_angstrom": [10.5, 10.5, 30.0], "elements": "O O O O Si O O Si O O O Si O O Si O O Si O O O O O O O O O O Si O Si O Si O O Si O Si O O O O Si O Si O O Si O O Si Si Si O O Si O O O O O Si Si O Si Si O Si Si Si O O O O O O O O O O O Hf Hf O Hf Hf O O O O O O O O O O O O O Hf O Hf O Hf O O O Hf O O O O Hf O O O O O Hf O Hf O Hf Hf Hf Hf Hf Hf Hf Hf O O O Hf Hf O O Hf O O O Hf O Hf O Ta O O O O O O O O O Ta O Mo Mo O O O Ta Ta O O O O O Mo Mo O O O", "tags": "101111010100111100110011010010011000100010010101010101110000000101001001112111112221212111222121222222121211122211112212112111112122122222221112111111111111111111111111111111", "positions_angstrom": [[1.231, 0.994, 10.194], [8.316, 8.392, 5.296], [5.172, 4.17, 11.437], [2.092, 0.893, 12.845], [1.698, 1.9, 11.704], [0.587, 5.772, 11.607], [6.318, 6.711, 5.117], [4.469, 2.702, 11.201], [1.421, 1.264, 5.371], [8.832, 9.877, 11.413], [6.534, 1.057, 5.796], [5.37, 5.598, 5.809], [9.86, 0.707, 13.291], [4.315, 5.092, 9.374], [9.602, 9.666, 12.826], [8.903, 4.243, 12.264], [9.181, 1.003, 5.437], [1.27, 0.757, 8.668], [7.978, 1.822, 11.493], [8.677, 6.04, 14.804], [0.269, 9.429, 5.572], [5.67, 9.144, 5.604], [8.034, 7.192, 12.174], [3.36, 7.509, 8.851], [2.613, 5.385, 7.412], [6.65, 6.09, 10.268], [7.86, 4.992, 7.973], [8.038, 2.604, 7.154], [5.183, 5.583, 10.664], [3.978, 0.631, 5.572], [2.709, 4.539, 6.028], [9.144, 6.231, 9.85], [3.564, 8.058, 10.383], [3.137, 3.019, 6.325], [5.168, 0.045, 7.869], [8.206, 8.943, 8.196], [0.154, 8.457, 12.526], [0.126, 0.5, 5.954], [1.202, 4.577, 5.435], [2.591, 0.856, 7.741], [2.845, 2.887, 11.152], [9.595, 8.329, 7.617], [6.825, 8.054, 5.878], [4.477, 6.967, 11.191], [2.78, 1.459, 6.24], [6.672, 0.084, 9.939], [8.992, 4.563, 5.634], [7.931, 7.035, 10.56], [10.44, 6.802, 5.643], [6.539, 10.233, 15.107], [10.389, 5.257, 6.116], [1.191, 7.233, 12.196], [3.793, 6.082, 8.252], [7.985, 8.422, 9.703], [9.898, 3.884, 9.854], [7.505, 0.313, 11.315], [3.939, 5.173, 5.14], [8.042, 10.459, 7.63], [7.034, 8.044, 7.507], [0.086, 0.824, 7.567], [4.993, 6.322, 7.209], [9.786, 8.22, 6.002], [7.77, 4.099, 6.623], [4.168, 9.579, 10.174], [9.235, 4.966, 8.842], [5.14, 0.238, 9.491], [6.305, 4.276, 5.965], [5.329, 0.082, 6.246], [10.243, 4.38, 11.407], [7.97, 1.132, 6.518], [10.423, 5.112, 7.751], [2.111, 7.987, 11.059], [7.768, 3.769, 16.443], [10.277, 3.429, 21.041], [6.107, 6.841, 24.636], [4.955, 9.977, 17.346], [5.024, 3.391, 21.006], [6.929, 3.766, 19.252], [5.121, -0.234, 21.023], [2.179, -0.065, 20.373], [8.869, 1.589, 22.874], [2.149, 8.586, 24.263], [4.736, -0.162, 23.164], [1.106, 1.577, 15.346], [9.983, 3.339, 23.163], [6.058, 5.219, 20.584], [6.148, 5.084, 22.68], [2.033, 4.962, 18.817], [0.959, 5.517, 15.533], [4.982, 6.818, 21.145], [8.549, 6.835, 24.689], [3.297, -0.163, 24.687], [3.62, 5.088, 22.875], [4.472, 1.546, 19.159], [0.856, 6.839, 24.635], [2.329, 3.311, 20.801], [6.107, 3.337, 24.638], [0.899, 8.585, 22.678], [3.297, 3.337, 24.691], [2.149, 5.087, 24.263], [8.548, -0.164, 24.687], [7.401, 8.586, 24.264], [7.721, 0.686, 17.542], [2.149, 1.585, 24.263], [10.229, 6.734, 21.003], [0.897, 5.088, 22.677], [10.18, -0.17, 20.983], [0.842, 8.546, 20.423], [0.127, 3.125, 17.088], [3.62, 1.588, 22.874], [8.871, 8.586, 22.874], [8.869, 5.088, 22.873], [8.966, 0.038, 19.122], [7.681, 0.892, 20.308], [2.168, 6.859, 20.581], [9.443, 5.762, 17.793], [8.548, 3.338, 24.69], [6.147, 1.579, 22.681], [3.102, 6.803, 18.825], [0.897, 1.578, 22.679], [3.519, 3.432, 19.229], [7.289, 6.742, 20.035], [7.4, 1.585, 24.265], [5.963, 8.457, 20.483], [3.377, -0.331, 18.679], [0.904, 5.079, 20.596], [1.026, 1.659, 20.574], [9.743, 4.629, 16.182], [4.734, 3.338, 23.167], [5.92, 1.548, 20.565], [3.297, 6.837, 24.688], [6.148, 8.585, 22.68], [2.074, 1.961, 18.583], [9.986, -0.162, 23.162], [7.4, 5.087, 24.265], [3.62, 8.587, 22.874], [0.857, 3.339, 24.633], [4.735, 6.839, 23.164], [6.107, -0.162, 24.636], [0.856, -0.163, 24.635], [2.447, 0.242, 16.859], [8.328, 7.274, 18.306], [4.427, 8.378, 19.222], [9.986, 6.838, 23.162], [0.451, 2.929, 11.952], [5.92, 0.968, 13.863], [8.674, 9.05, 14.022], [4.704, 1.771, 9.844], [7.137, 9.056, 18.888], [2.967, 6.987, 16.685], [4.917, 3.566, 17.17], [7.271, 2.25, 14.076], [4.572, 5.246, 19.191], [6.191, 7.277, 14.322], [1.969, 8.558, 18.68], [8.958, 2.475, 13.191], [7.778, 8.158, 16.504], [0.808, 1.46, 17.238], [7.846, 7.388, 14.084], [4.238, 1.029, 14.793], [10.233, 1.581, 19.043], [1.997, 6.829, 13.508], [6.73, 9.773, 16.95], [2.496, 0.36, 14.863], [9.726, 3.328, 14.579], [6.556, 6.017, 17.512], [0.395, 8.031, 16.006], [4.921, 1.869, 12.451], [2.416, 9.06, 14.674], [1.711, 7.166, 15.421], [6.483, 4.264, 17.548], [9.707, 8.571, 19.094], [6.501, 10.279, 12.489], [10.255, 0.08, 17.185]]}, "run_times": ["melt and quench of 2 cells with the learned potential PET-MAD, 64 runs (174 atoms): 3,138 to 5,772 s each on 4 vCPUs (AMD EPYC, Intel Xeon).", "r²SCAN relaxation, 128 runs (174 atoms): 139 to 947 s each on 16 vCPUs (AMD EPYC, Intel Xeon).", "HSE06 single point, 4 runs (174 atoms): 534 to 1,585 s each on 16 vCPUs (AMD EPYC, Intel Xeon)."]}